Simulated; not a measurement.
{"formula": "Mn3Sn", "space_group": "P6_3/mmc", "property": "altermagnetism and spin splitting", "method": {"name": "r²SCAN", "program": "dft", "known_error": "Its classing of a given order agreed with a second analysis for all 137 antiferromagnets in our tests, so it is as sure as the calculated order and structure."}, "notes": ["The values leave out spin–orbit coupling.", "The remaining notes are on the crystal's structure and ground state.", "A real form can lie above another if it is made at high pressure or temperature. DFT can also misrank two forms, as r²SCAN puts rutile above anatase, and hcp Co above bcc.", "r²SCAN can give a metal moments that are too large, or that the real one lacks, and can choose the wrong order.", "r²SCAN's large moments on Mn made several metals' volumes over 5% too large in our tests."], "caution": "The crystal's structure or ground state is in some doubt; see the notes after the results.", "structure": {"cell": {"a": 5.743, "c": 4.621}, "sites": [["Mn", "6h", 0.8381, 0.6762, 0.25], ["Sn", "2c", "1/3", "2/3", 0.25]], "relaxed_in": "r²SCAN", "starting_structure": "a measured one from the Crystallography Open Database"}, "values": {"is_altermagnet": false, "largest_spin_moment_within_a_sphere_μB": 3.9, "best_other_order_less_best_altermagnet_meV_per_magnetic_atom": -34}, "measured": ["Measured: ordered moment 3 μB (hexagonal, AB-stacked breathing kagome, for Mn, neutron diffraction).", "Measured: ordered moment 2.54 μB (single crystal, for Mn, single-crystal neutron diffraction at 300 K)."], "ground_state": {"method": "r²SCAN", "program": "dft", "energy_above_hull_meV_per_atom": 17, "magnetic_order": "antiferromagnetic"}, "notes_on_the_results": {"notes": ["In the calculated order, spins are opposed in 1/3 of the Mn–Mn pairs at 2.79 Å and in 1/3 at 2.82 Å. The real crystal's pattern can be another.", "It isn't an altermagnet, since a translation takes one spin's atoms to the other's, which makes the two spins' bands the same at every k-point. Of the orders that were searched, the best altermagnet lies 34 meV per Mn higher. That compares the best order of each sort on the structure and k-points of the search's rougher runs, and so leaves out what each gains by relaxing.", "The remaining notes are on the crystal's structure and ground state.", "The crystal lies 17 meV per atom above another structure of this formula, one built by analogy with a form of Ni₃Sn, in space group Pm-3m.", "A non-collinear magnetic order, of which none was calculated, is likely to be lower.", "In its magnetic order, a distortion strains the crystal by up to 0.4% and shifts atoms by up to 0.04 Å, which is averaged out in the structure that is given."]}}